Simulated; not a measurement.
{"material": "amorphous SiO₂/largely crystalline HfO₂ with an oxide layer of 75% Ba and 25% Ge", "family": "dipole layers between amorphous silica and largely crystalline hafnia", "design": {"dopant": "Ba", "codopant": "Ge", "share": 25}, "added_cations_1e14_per_cm2": {"Ba": 5.44, "Ge": 1.81}, "method": "Learned potentials made this structure. NEP89 quenched the two films, and PET-MAD relaxed them, and then, with every mass set to 25 u, melted the middle of the stack at 5000 K, held it at 3200 K for 4.5 ps, cooled it to 1400 K in 9 ps and then to 100 K, and relaxed it. r²SCAN at 500 eV (PAW, Γ point, dipole correction) then relaxed it for up to 12 steps, towards 0.12 eV/Å. Atoms tagged 0 stayed where the potentials put them, and those tagged 2 moved as one body. The undoped stacks' and crystalline oxides' values were calculated beforehand in the DFT code, with the same PAW files. A threshold shift is the vacuum step of a blank, which is the same stack with a layer of HfO₂, less this stack's.", "check_against_measurements": "This method missed its check: for six elements, differences between mean shifts were 0.32 V off, where 0.25 was allowed and predicting no change gives 0.44. That supports a large change's direction, and not its size. The other quantities are unchecked. No measured shift was compared for Ba. No measured shift was compared for Ge.", "limits": "There is no silicon channel, gate metal or fixed charge, and the layer was put at the interface by hand. The potentials have no explicit long-range electrostatics. PET-MAD's energies favour large dipoles more than r²SCAN's do, so it probably exaggerates differences between layers. The slab's free faces can set its gap. The melt's height is fixed by an assumed volume for each oxide, which the added thickness mostly repeats.", "note": "This is one small glass. Its step scatters from glass to glass by 0.6 to 1.2 V, depending on the layer, so only the mean of many is a prediction. A state's shares are as the DFT code divides it among the atoms, and another division would give other shares.", "zero_of_the_shifts": "The blank only adds HfO₂ to HfO₂, which should shift nothing, yet its vacuum step lies 0.26 ± 0.05 V from that of the stack with no layer, for an unknown cause. So the zero of these shifts is unsure by about that much, and those from the blank were mostly more negative than the measured ones.", "threshold_shift_of_all_cells_V": {"mean": -1.152, "standard_error": 0.093, "cells": 126, "mean_from_the_stack_with_no_layer": -0.889}, "r2SCAN": {"vacuum_step_hafnia_less_silica_eV": -1.417, "slab_gap_eV": 3.501, "highest_filled_state_shares": {"O": 0.9, "Si": 0.04, "Hf": 0.0, "Ba": 0.06, "Ge": 0.0}, "lowest_empty_state_shares": {"O": 0.4, "Si": 0.0, "Hf": 0.58, "Ba": 0.02, "Ge": 0.0}, "threshold_shift_V": -0.263, "largest_force_left_eV_per_angstrom": 0.076, "dopants": {"Ba": {"effective_coordination_number": 6.45, "oxygen_bond_angstrom": 2.775, "share_of_its_oxygens_on_Si": 0.49, "share_of_its_oxygens_on_Hf": 0.71}, "Ge": {"effective_coordination_number": 4.47, "oxygen_bond_angstrom": 1.798, "share_of_its_oxygens_on_Si": 0.56, "share_of_its_oxygens_on_Hf": 0.56}}, "Si_O_Si_bridges": 40, "oxygens_on_one_Si": 16, "O_O_bonds": 0}, "structure_from_the_learned_potentials": {"cell_angstrom": [10.5, 10.5, 30.0], "elements": "O O Si O O Si O Si Si O O O Si O O O O O O O O O O Si O O O O O Si Si O Si Si O O O O Si O O O O Si Si O Si Si Si O O Si Si O Si O O O Si O O O Si O Si O O Si O O O Si O O Hf O O O Hf O Hf O O O O O O Hf O O Hf O O O O O Hf O Hf O Hf O Hf O Hf Hf O Hf Hf Hf O Hf O O Hf O O Hf O Hf O Hf O O O O O O O O Hf Hf O Hf O O O O Hf O Hf O O O Ba O Ge Ba Ba O Ba O O O O O Ge O Ba O Ba O", "tags": "101110010000011110111100011001100101111000100010100000101101001000011010121221211211122112111121122211222212222121212122112212211112111222211212111111111111111111", "positions_angstrom": [[6.822, 6.535, 11.027], [4.267, 9.809, 8.931], [3.572, 0.479, 11.52], [2.841, 8.514, 16.349], [0.886, 1.656, 13.691], [1.011, 0.326, 6.884], [6.202, 9.382, 7.011], [6.534, 10.401, 11.986], [4.406, 6.244, 7.353], [1.91, 1.123, 5.782], [3.037, 5.492, 7.743], [6.726, 3.792, 5.323], [10.164, 8.204, 6.771], [1.099, 6.417, 10.133], [9.586, 1.472, 11.719], [8.396, 0.579, 15.541], [8.274, 3.527, 11.725], [7.624, 4.59, 7.741], [2.427, 9.892, 10.897], [6.718, 0.02, 13.599], [3.306, 1.336, 12.823], [3.444, 1.354, 10.124], [8.337, 10.475, 8.001], [10.288, 6.881, 9.313], [7.386, 8.302, 9.05], [1.713, 3.918, 9.399], [7.452, 9.068, 11.577], [5.408, 3.419, 7.605], [9.9, 5.67, 8.307], [1.788, 8.718, 15.189], [6.822, 0.408, 15.222], [10.489, 1.35, 7.589], [3.357, 1.663, 6.309], [1.643, 4.949, 10.633], [8.288, 2.269, 6.67], [2.985, 1.84, 15.414], [3.136, 5.086, 11.178], [3.036, 5.078, 13.82], [7.682, 7.772, 10.529], [9.252, 4.658, 5.819], [2.946, 2.609, 7.59], [0.332, 9.541, 6.158], [4.973, 10.165, 11.712], [2.288, 4.052, 7.919], [7.985, 3.82, 6.351], [8.599, 2.178, 9.305], [8.326, 2.108, 10.892], [4.647, 9.438, 7.39], [2.87, 10.48, 9.384], [0.233, 6.815, 6.136], [1.908, 10.267, 8.108], [6.268, 4.406, 8.594], [8.918, 1.454, 7.908], [4.84, 5.424, 5.987], [1.826, 5.813, 14.67], [10.433, 8.205, 8.385], [4.171, 7.107, 12.583], [6.454, 4.003, 10.135], [7.622, 9.087, 7.665], [9.267, 7.362, 10.525], [4.16, 0.255, 6.537], [5.475, 5.844, 8.561], [2.359, 1.157, 14.148], [4.175, 7.852, 7.143], [10.364, 5.351, 6.775], [8.543, 8.26, 6.612], [1.026, 4.237, 6.917], [3.942, 5.563, 12.495], [0.274, 9.173, 15.675], [4.233, 2.712, 5.393], [7.026, 1.174, 11.161], [5.255, 3.833, 6.008], [0.438, 5.013, 14.317], [6.696, 0.616, 24.617], [8.206, 2.586, 16.178], [6.699, 4.115, 24.626], [1.444, 0.614, 24.617], [5.392, 2.36, 18.624], [2.74, 9.356, 24.248], [8.776, 7.678, 14.46], [1.684, 5.687, 20.594], [9.466, 2.364, 22.857], [5.459, 7.744, 21.117], [6.428, 9.632, 19.489], [5.426, 4.234, 20.889], [9.137, 7.616, 24.669], [6.744, 5.862, 22.665], [4.374, 2.563, 20.2], [1.277, 5.697, 18.698], [6.74, 9.366, 22.659], [0.678, 9.18, 20.191], [0.209, 0.772, 20.934], [9.881, 6.453, 16.427], [5.898, 6.851, 16.227], [6.745, 2.372, 22.663], [2.634, 1.962, 19.285], [8.941, 5.454, 14.815], [1.492, 5.86, 22.665], [2.742, 2.36, 24.251], [6.696, 7.617, 24.618], [7.471, 8.42, 20.528], [2.194, 9.989, 14.23], [7.992, 9.362, 24.243], [4.212, 9.358, 22.857], [0.078, 0.614, 23.143], [7.993, 2.362, 24.247], [8.887, 2.644, 17.996], [7.993, 5.863, 24.25], [2.741, 5.858, 24.252], [0.078, 7.613, 23.144], [3.886, 7.61, 24.675], [2.646, 7.041, 17.881], [3.89, 4.108, 24.677], [0.134, 4.096, 20.884], [5.327, 7.61, 23.147], [0.354, 7.389, 21.041], [4.215, 5.86, 22.864], [6.274, 8.22, 17.445], [1.444, 7.61, 24.62], [0.081, 4.113, 23.147], [7.776, 4.587, 16.227], [4.36, 9.324, 20.34], [9.137, 0.61, 24.668], [9.464, 9.364, 22.852], [6.938, 6.878, 19.262], [3.885, 0.605, 24.67], [1.495, 2.37, 22.664], [2.784, 3.969, 20.81], [3.22, 6.936, 20.241], [2.575, 9.922, 20.187], [5.078, 5.995, 19.979], [5.332, 4.112, 23.151], [4.287, 5.629, 18.269], [1.274, 2.461, 20.606], [1.198, 8.375, 18.509], [4.217, 2.362, 22.864], [1.491, 9.361, 22.661], [9.14, 4.111, 24.671], [5.326, 0.61, 23.145], [9.096, 9.307, 20.021], [10.248, 3.066, 12.905], [1.448, 4.112, 24.625], [6.297, 1.912, 15.645], [9.465, 5.863, 22.861], [6.077, 7.717, 13.855], [4.976, 0.72, 20.994], [6.904, 4.855, 11.741], [3.694, 0.504, 17.333], [7.834, 1.411, 19.918], [0.634, 4.292, 11.685], [4.788, 4.304, 16.058], [7.773, 5.494, 13.217], [8.265, 8.57, 17.268], [2.384, 5.836, 16.187], [9.114, 3.294, 14.513], [5.34, 4.67, 12.608], [9.41, 8.106, 16.066], [5.993, 9.765, 16.039], [10.204, 9.55, 12.839], [1.571, 7.407, 14.23], [9.178, 5.294, 18.54], [4.415, 8.454, 18.464]]}, "structure_after_r2SCAN": {"cell_angstrom": [10.5, 10.5, 30.0], "elements": "O O Si O O Si O Si Si O O O Si O O O O O O O O O O Si O O O O O Si Si O Si Si O O O O Si O O O O Si Si O Si Si Si O O Si Si O Si O O O Si O O O Si O Si O O Si O O O Si O O Hf O O O Hf O Hf O O O O O O Hf O O Hf O O O O O Hf O Hf O Hf O Hf O Hf Hf O Hf Hf Hf O Hf O O Hf O O Hf O Hf O Hf O O O O O O O O Hf Hf O Hf O O O O Hf O Hf O O O Ba O Ge Ba Ba O Ba O O O O O Ge O Ba O Ba O", "tags": "101110010000011110111100011001100101111000100010100000101101001000011010121221211211122112111121122211222212222121212122112212211112111222211212111111111111111111", "positions_angstrom": [[6.84, 6.521, 11.076], [4.267, 9.809, 8.931], [3.563, 0.414, 11.518], [2.942, 8.274, 16.344], [0.929, 1.662, 13.788], [1.011, 0.326, 6.884], [6.202, 9.382, 7.011], [6.553, 10.366, 11.955], [4.406, 6.244, 7.353], [1.91, 1.123, 5.782], [3.037, 5.492, 7.743], [6.726, 3.792, 5.323], [10.164, 8.204, 6.771], [1.118, 6.422, 10.099], [9.667, 1.519, 11.728], [8.511, 0.35, 15.367], [8.314, 3.557, 11.699], [7.624, 4.59, 7.741], [2.461, 9.812, 10.882], [6.712, -0.106, 13.576], [3.297, 1.191, 12.868], [3.397, 1.332, 10.15], [8.337, 10.475, 8.001], [10.288, 6.881, 9.313], [7.386, 8.302, 9.05], [1.711, 3.908, 9.395], [7.469, 9.039, 11.557], [5.408, 3.419, 7.605], [9.9, 5.67, 8.307], [1.831, 8.568, 15.255], [6.908, 0.179, 15.201], [10.489, 1.35, 7.589], [3.357, 1.663, 6.309], [1.678, 4.968, 10.605], [8.288, 2.269, 6.67], [3.105, 1.771, 15.441], [3.196, 5.13, 11.083], [2.959, 4.952, 13.708], [7.693, 7.745, 10.518], [9.252, 4.658, 5.819], [2.946, 2.609, 7.59], [0.332, 9.541, 6.158], [5.002, 10.163, 11.647], [2.288, 4.052, 7.919], [7.985, 3.82, 6.351], [8.599, 2.178, 9.305], [8.391, 2.12, 10.907], [4.647, 9.438, 7.39], [2.862, 10.45, 9.392], [0.233, 6.815, 6.136], [1.908, 10.267, 8.108], [6.268, 4.406, 8.594], [8.918, 1.454, 7.908], [4.84, 5.424, 5.987], [1.803, 5.694, 14.616], [10.433, 8.205, 8.385], [4.117, 7.071, 12.684], [6.447, 4.003, 10.135], [7.622, 9.087, 7.665], [9.256, 7.301, 10.512], [4.16, 0.255, 6.537], [5.475, 5.844, 8.561], [2.386, 1.085, 14.22], [4.175, 7.852, 7.143], [10.364, 5.351, 6.775], [8.543, 8.26, 6.612], [1.026, 4.237, 6.917], [3.922, 5.534, 12.467], [0.346, 8.979, 15.853], [4.233, 2.712, 5.393], [7.107, 1.17, 11.224], [5.255, 3.833, 6.008], [0.382, 4.924, 14.302], [6.877, 0.125, 24.578], [8.292, 2.362, 16.159], [6.88, 3.624, 24.588], [1.626, 0.123, 24.578], [5.651, 1.82, 18.686], [2.922, 8.865, 24.209], [8.817, 7.542, 14.598], [1.889, 5.233, 20.555], [9.647, 1.873, 22.819], [5.622, 7.248, 21.07], [6.57, 9.195, 19.482], [5.6, 3.798, 20.821], [9.319, 7.125, 24.63], [6.925, 5.371, 22.626], [4.585, 2.077, 20.213], [1.473, 5.268, 18.66], [6.922, 8.874, 22.621], [0.823, 8.72, 20.192], [0.386, 0.311, 20.896], [9.865, 6.218, 16.538], [6.156, 6.593, 16.116], [6.926, 1.881, 22.624], [2.867, 1.499, 19.274], [8.869, 5.315, 14.912], [1.674, 5.369, 22.626], [2.924, 1.868, 24.212], [6.878, 7.126, 24.579], [7.604, 7.975, 20.503], [2.156, 9.933, 14.388], [8.174, 8.871, 24.204], [4.394, 8.867, 22.819], [0.26, 0.122, 23.104], [8.174, 1.871, 24.208], [9.066, 2.293, 17.924], [8.174, 5.372, 24.211], [2.923, 5.366, 24.214], [0.259, 7.122, 23.105], [4.067, 7.119, 24.636], [2.764, 6.701, 17.84], [4.072, 3.617, 24.638], [0.324, 3.622, 20.841], [5.508, 7.119, 23.108], [0.537, 6.901, 21.0], [4.396, 5.369, 22.825], [6.406, 7.913, 17.418], [1.626, 7.118, 24.581], [0.263, 3.622, 23.109], [7.803, 4.304, 16.322], [4.497, 8.848, 20.317], [9.319, 0.119, 24.63], [9.646, 8.873, 22.813], [7.091, 6.464, 19.176], [4.067, 0.114, 24.632], [1.676, 1.878, 22.625], [2.968, 3.509, 20.777], [3.408, 6.499, 20.18], [2.718, 9.452, 20.157], [5.262, 5.544, 19.867], [5.513, 3.621, 23.112], [4.448, 5.26, 18.148], [1.471, 1.995, 20.567], [1.286, 7.947, 18.483], [4.399, 1.871, 22.825], [1.672, 8.87, 22.622], [9.322, 3.62, 24.632], [5.508, 0.119, 23.106], [9.246, 8.853, 20.045], [10.338, 3.092, 12.935], [1.63, 3.621, 24.587], [6.383, 1.649, 15.697], [9.647, 5.372, 22.822], [6.145, 7.613, 13.797], [5.13, 0.222, 20.993], [6.911, 4.821, 11.751], [3.897, 0.232, 17.244], [8.068, 0.93, 19.833], [0.719, 4.314, 11.703], [4.83, 4.093, 15.824], [7.724, 5.403, 13.291], [8.356, 8.453, 17.37], [2.412, 5.612, 16.11], [9.116, 3.174, 14.501], [5.326, 4.646, 12.601], [9.491, 7.896, 16.205], [6.134, 9.499, 16.01], [9.955, 9.735, 13.257], [1.558, 7.298, 14.259], [9.367, 4.869, 18.616], [4.548, 8.079, 18.399]]}, "run_times": ["melt and quench of 2 cells with the learned potential PET-MAD, 64 runs (162 atoms): 2,371 to 5,927 s each on 4 vCPUs (AMD EPYC, Intel Xeon).", "r²SCAN relaxation, 126 runs (162 atoms): 121 to 983 s each on 16 vCPUs (AMD EPYC, Intel Xeon).", "HSE06 single point, 4 runs (162 atoms): 377 to 1,024 s each on 16 vCPUs (AMD EPYC, Intel Xeon).", "r²SCAN relaxation (162 atoms): 635 s on 16 vCPUs (AMD EPYC)."]}